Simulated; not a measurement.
{"formula": "Pt2AuZn6", "space_group": "C2/m", "property": "Mössbauer parameters", "of": {"nucleus": "197Au"}, "method": {"name": "r²SCAN", "program": "dft", "known_error": "Those of linear gold(I) were 11 to 38% too small, and those of square-planar gold(III) up to 1.9 mm/s off, most of all where the measured one is near zero."}, "notes": ["Spin–orbit coupling is left out, which can move the gradients at and beside Pt and Au. In our tests it moved some heavy elements' by next to nothing, and Bi's in Bi₂Se₃ by over half."], "structure": {"cell": {"a": 8.542, "b": 3.857, "c": 8.238, "beta": 107.09}, "sites": [["Pt", "4i", 0.3228, 0, 0.7615], ["Au", "2a", 0, 0, 0], ["Zn", "4i", 0.0032, 0, 0.3327], ["Zn", "4i", 0.3351, 0, 0.1117], ["Zn", "4i", 0.3347, 0, 0.4418]], "relaxed_in": "r²SCAN", "starting_structure": "a calculated one from the Alexandria database"}, "values": {"sites": {"Au": {"isomer_shift_mm_per_s": null, "quadrupole_splitting_mm_per_s": 1.57, "Vzz_1e21_V_per_m2": 14.6, "asymmetry": 0.3, "Vzz_axis": "at 46° to its shortest bond (to Zn)"}}}, "ground_state": {"method": "r²SCAN", "program": "dft", "energy_above_hull_meV_per_atom": 49, "magnetic_order": "none"}, "notes_on_the_results": {"notes": ["The parameters are for atoms at rest. Velocities are for the γ ray of 77.3 keV. The splitting has the sign of eQVzz, for the ground level's tabulated quadrupole moment Q of +547 mb (Stone, IAEA, INDC(NDS)-0833, 2021).", "At Au the isomer shift comes out as +1.74 mm/s.", "By Löwdin's projections in the DFT code, Au's d orbitals hold 9.75 electrons, and dxy + dx²−y² − (dxz + dyz)/2 − dz² is −0.02, with z along the axis of Vzz. These counts move charge from anions to cations, so they compare only between sites with like neighbours, and to about 0.03 electron. A positive imbalance makes Vzz more positive, but uneven p orbitals, which aren't counted, often outweigh it.", "The isomer shift is against a source in Pt, from the density at the nucleus by a straight line that is fitted to the measured shifts of 12 sites. It misses those by nearly a fifth of their range, so the shift isn't given as a value."]}, "run_times": {"this_property": ["r²SCAN single point with electric field gradients (9 atoms, 3,456 k-points): 57 s on 16 vCPUs (Intel Xeon).", "r²SCAN single point with electric field gradients on a coarser k-mesh as a check (9 atoms, 1,600 k-points): 44 s on 4 vCPUs (Intel Xeon).", "r²SCAN single point (9 atoms, 675 k-points): 27 s on 16 vCPUs (Intel Xeon).", "Together these used 25 vCPU-minutes."]}}